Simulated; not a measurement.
{"formula": "As2SeS2", "space_group": "P2_1/c", "property": "electronic permittivity and Born charges", "method": {"name": "HSE06 perturbation theory, with the ions held, on the structure from r²SCAN+rVV10", "program": "dft", "known_error": "In our tests of HSE06 on 19 crystals without moments, the electronic permittivity was typically 2% from the measured one, and at worst 35% too low."}, "notes": ["The indices and the reflectance, at normal incidence, hold well below the gap and above the vibrations, and the polarisability is by Clausius and Mossotti's relation. A single permittivity is a mean over directions, and the single index and the reflectance follow from the mean electronic permittivity. The principal indices are listed lowest first, and the birefringence is their spread.", "Tensors have x along a and y in the plane of a and b, and a Born tensor is that of the atom at its site's listed position, with a row for each direction of the field. An element's sites are numbered in the structure's order.", "The structure's stability wasn't tested in HSE06.", "The remaining notes are on the crystal's structure and ground state.", "The gap in r²SCAN+rVV10 is typically 20 to 30% too narrow, by our tests."], "caution": "Some of these results are doubtful; see the notes after them.", "structure": {"cell": {"a": 4.483, "b": 9.458, "c": 11.921, "beta": 107.48}, "sites": [["As", "4e", 0.053, 0.1288, 0.2785], ["As", "4e", 0.2881, 0.673, 0.9833], ["Se", "4e", 0.1802, 0.0825, 0.6633], ["S", "4e", 0.0602, 0.7044, 0.5987], ["S", "4e", 0.3688, 0.6313, 0.3831]], "relaxed_in": "r²SCAN+rVV10", "starting_structure": "a calculated one from the Alexandria database"}, "values": {"electronic_permittivity": 7.75, "refractive_index": 2.78, "principal_refractive_indices": [2.463, 2.834, 3.024], "birefringence": 0.561, "reflectance_below_the_gap": 0.222, "electronic_polarisability_Å3_per_formula_unit": 19.9, "electronic_permittivity_tensor": [[6.28, 0, -0.79], [0, 8.03, 0], [-0.79, 0, 8.92]], "born_charges_e": [{"site": "As1", "mean": 2.2, "tensor": [[1.11, 0.05, -0.24], [0.69, 2.48, -1.16], [0.07, 0.3, 3.01]]}, {"site": "As2", "mean": 2.29, "tensor": [[2.06, 0.15, -0.58], [0.64, 2.02, 0.06], [-0.86, -0.56, 2.79]]}, {"site": "Se", "mean": -1.42, "tensor": [[-0.73, 0.3, 0.13], [0.29, -2.08, 0.33], [0.11, 0.06, -1.44]]}, {"site": "S1", "mean": -1.53, "tensor": [[-1.61, 0.05, 0.46], [-0.16, -0.99, 0.21], [1.07, -0.4, -1.97]]}, {"site": "S2", "mean": -1.55, "tensor": [[-0.83, 0.23, 0.24], [-0.02, -1.43, -0.85], [-0.4, -1.18, -2.38]]}]}, "measured": ["Measured on As40S40Se20 (amorphous): refractive index 2.55 (at 1550 nm)."], "ground_state": {"method": "r²SCAN+rVV10", "program": "dft", "energy_above_hull_meV_per_atom": 20, "magnetic_order": "none"}, "notes_on_the_results": {"notes": ["Light that passes straight through the layers has indices of 2.834 and 3.023, which differ by 0.189.", "Where the gap without exact exchange is narrow or closed, as it is here, HSE06's electronic permittivity can be far off.", "The remaining notes are on the crystal's structure and ground state.", "The crystal lies 20 meV per atom above another structure of this formula, one from our own calculations in space group P2_1/c too but with its atoms arranged differently."]}, "run_times": {"this_property": ["HSE06 single point (20 atoms, 20 k-points): 42 s on 16 vCPUs (AMD EPYC).", "HSE06 DFPT permittivity and Born charges with their ground state (20 atoms, 20 k-points, further k-points of its own for the field's response): 2.8 min on 32 vCPUs (AMD EPYC).", "Together these used 1.7 vCPU-hours."]}}